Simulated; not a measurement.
{"formula": "AlSnSe", "space_group": "R-3m", "property": "Mössbauer parameters", "of": {"nucleus": "119Sn"}, "method": {"name": "r²SCAN+rVV10", "program": "dft", "known_error": "In our tests its isomer shifts missed 27 measured ones by 0.12 mm/s on average, and its splittings were typically a quarter off, and too large for tin(II)."}, "notes": ["The parameters are for atoms at rest. Velocities are for the γ ray of 23.87 keV. The splitting has the sign of eQVzz, for the excited level's tabulated quadrupole moment Q of −132 mb (Stone, IAEA, INDC(NDS)-0833, 2021).", "The isomer shift is against CaSnO₃ or SnO₂, from the density at the nucleus by a straight line that is fitted to the measured shifts of 27 sites. How well it ranks similar crystals hasn't been tested.", "Spin–orbit coupling is left out, which can move the gradients at and beside Sn. In our tests it moved some heavy elements' by next to nothing, and Bi's in Bi₂Se₃ by over half."], "caution": "The crystal's structure or ground state is in some doubt; see the notes after the results.", "values": {"sites": {"Sn": {"isomer_shift_mm_per_s": 1.85, "quadrupole_splitting_mm_per_s": 0.26, "Vzz_1e21_V_per_m2": -3.1, "asymmetry": 0, "Vzz_axis": "along c (towards a neighbouring Al)"}}}, "structure": {"cell": {"a": 4.075, "c": 35.16}, "sites": [["Al", "6c", 0, 0, 0.2602], ["Sn", "6c", 0, 0, 0.1855], ["Se", "6c", 0, 0, 0.3795]], "relaxed_in": "r²SCAN+rVV10", "starting_structure": "a guess, made by putting other elements into a structure that a learned potential had relaxed, and scaling its cell"}, "ground_state": {"method": "r²SCAN+rVV10", "program": "dft", "energy_above_hull_meV_per_atom": 169, "magnetic_order": "none"}, "notes_on_the_results": {"notes": ["By Löwdin's projections, Sn's valence shell holds 1.26 s and 2.79 p electrons, of which the p orbital along the axis of Vzz holds 0.99 electrons, and the two across it 0.90 each on average. These counts move charge from anions to cations, so they compare only between sites with like neighbours, and to about 0.03 electron. In our tests an imbalance of under 0.2 electron followed the gradient poorly. In a few test crystals an s electron was worth about +3.6 mm/s of shift, and a p electron −0.4.", "The remaining notes are on the crystal's structure and ground state.", "The crystal's relaxation moved far from the starting structure."]}, "run_times": {"this_property": ["r²SCAN+rVV10 single point with electric field gradients, 2 runs (6 atoms): 9 s (1,250 k-points) and 10 s (2,646 k-points) on 16 vCPUs (AMD EPYC).", "r²SCAN+rVV10 single point (6 atoms, 675 k-points): 23 s on 4 vCPUs (AMD EPYC).", "Together these used 6.6 vCPU-minutes."]}}